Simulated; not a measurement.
{"property": "binding energies and charge levels of a defect pair", "host": "zinc-blende CdTe", "formula": "CdTe", "space_group": "F-43m", "defect": "Ga on a site of Cd next to an interstitial H", "symbol": "Ga_Cd–H_i", "method": "The defects' values and the gaps are calculated by DFT, and not measured. The main ones are the hybrid HSE06's, with r²SCAN's beside them where those were obtained. The program is the DFT code, a plane-wave PAW code, at 420 eV, with one mean-value k-point in each supercell. In every functional the cell is held at r²SCAN's lattice, and the host's sites and the distances between them are r²SCAN's. At each charge r²SCAN relaxed many starts in the small cell (sites, bonds made or broken, spins and random moves), and the best of those in the main cell. HSE06 then relaxed the best few at the charges that might be stable, with further starts where a carrier might settle on one atom. Charged cells have Kumagai and Oba's correction (Phys. Rev. B 89, 195205), by our own code, with the static permittivity. Band edges are the perfect crystal's in the same functional, a hybrid's from a coarse mesh plus r²SCAN's change to a fine one, and they aren't shifted to the measured gap. As a check of the size, r²SCAN's lowest structures were relaxed again in the large cell. There is no spin–orbit coupling, dispersion term or vibrational energy. Each run's spin is collinear and fixed. Open shells with no net spin were tried only on dangling bonds in a covalent crystal, or where some moments had turned over by themselves. Holes on separate anions were mostly tried only with parallel spins, so their net spin is undecided.", "known_error": "Against 60 measured levels of pairs, most of them in Si and none a deep one in an oxide, this method's HSE06 missed by 0.09 eV on average and by at most 0.42, so close levels or spins may be in the wrong order, and 14 of the 60 came out metastable or at or beyond a band's edge. Against 18 measured binding energies HSE06 missed by 0.21 eV on average and by at most 0.74, nearly always binding too strongly. Other functionals' values weren't checked against measurements. Levels in wide-gap oxides and nitrides are probably less sure, since they move with the share of exact exchange. The large cell moved about 95% of r²SCAN's levels and bindings by 0.09 eV or less, though it tends to move a layered host's further. Searching 61 defects again, with three times the random moves, found a lower state in HSE06 for 5 of them, by 0.2 to 0.5 eV, and at 7 of 183 stable charges.", "definitions": "The two parts are nearest neighbours of their kinds of site, and an interstitial lies beside its partner or on an atom beside it. A binding energy is the separate parts' energy less the pair's, so it's positive where they attract. At a fixed charge the parts share it in the cheapest way that their counted states allow, which may leave a hole (h⁺) or an electron (e⁻) to the crystal. At a given Fermi level each has its own stable charge, and electrons come and go at that level. A neutral defect is the lowest of its neutral state and its charged ones with their carriers given to the crystal, at the band's edge or self-trapped. Each charge has the lowest sites, shape and spin that were found for it, so a level may join states on unlike sites. Levels are thermodynamic. Stable charges, structures and unlabelled values are HSE06's. A level at or just beyond an edge is of a localised state, and may lie inside the real gap, above all where HSE06's is too narrow. Another functional's values are for the same charges, from its own valence band, and may lie outside its own gap. They're left out where no such state was obtained in it, or its lowest isn't counted. A state isn't counted if a carrier has over 30% of its weight spread on the far half of the atoms, so shallow, hydrogen-like levels are missing, and such a donor or acceptor shows as charged across the gap. Nor is one in which the host breaks down at an extreme charge, by joining its anions with more holes than the parts bring or by further atoms leaving their sites, though most that have a milder charge's shape do count, as do most pairs with v_O at +2. Such states weren't searched in full. A state's energy is its cell's less the perfect cell's, with its electrons exchanged at the valence band's top and no reservoir for its atoms. Its nearest atoms are in Å from its middle. An atom's moment is the spin in its share of the cell, which can be a neighbour's dangling bond's. A small v is a vacancy.", "notes_with_values_in_HSE06_unless_they_name_another_method": [], "band_gap_eV": {"HSE06": 1.51, "r2SCAN": 1.17}, "binding_energies": {"at_fixed_charge": [{"reaction": "Ga_Cd(+1) + H_i(+1) → Ga_Cd–H_i(+2)", "binding_eV": {"HSE06": -0.33, "r2SCAN": -0.33, "r2SCAN_in_the_large_cell": -0.33}}, {"reaction": "Ga_Cd(+1) + H_i(-1) → Ga_Cd–H_i(0)", "binding_eV": {"HSE06": 1.12, "r2SCAN": 1.09, "r2SCAN_in_the_large_cell": 1.09}}], "by_fermi_level_in_HSE06": [{"fermi_level": "the valence band's top", "reaction": "Ga_Cd(+1) + H_i(+1) → Ga_Cd–H_i(+2)", "binding_eV": {"HSE06": -0.33}}, {"fermi_level": "mid-gap", "reaction": "Ga_Cd(+1) + H_i(+1) + 2 e⁻ → Ga_Cd–H_i(0)", "binding_eV": {"HSE06": -0.05}}, {"fermi_level": "the conduction band's bottom", "reaction": "Ga_Cd(+1) + H_i(-1) → Ga_Cd–H_i(0)", "binding_eV": {"HSE06": 1.12}}], "between_neutral_defects_in_HSE06": {"binding_eV": {"HSE06": 1.46}, "with_their_carriers_in_the_crystal": ["Ga_Cd(+1)", "H_i(+1)"]}}, "stable_charges_in_HSE06": [2, 0], "charge_transition_levels": [{"transition": "(+2/0)", "above_valence_band_eV": {"HSE06": 0.62, "r2SCAN": 0.3, "r2SCAN_in_the_large_cell": 0.3}, "below_conduction_band_in_HSE06_eV": 0.9}], "levels_of_metastable_charges_between": [{"transition": "(+2/+1)", "above_valence_band_eV": {"HSE06": 0.85, "r2SCAN": 0.52}, "below_conduction_band_in_HSE06_eV": 0.66}, {"transition": "(+1/0)", "above_valence_band_eV": {"HSE06": 0.38, "r2SCAN": 0.09}, "below_conduction_band_in_HSE06_eV": 1.13}], "parts_alone": {"Ga_Cd": {"stable_charges_in_HSE06": [1], "charge_transition_levels": []}, "H_i": {"stable_charges_in_HSE06": [1, -1], "charge_transition_levels": [{"transition": "(+1/-1)", "above_valence_band_eV": {"HSE06": 1.34, "r2SCAN": 1.01, "r2SCAN_in_the_large_cell": 1.01}, "below_conduction_band_in_HSE06_eV": 0.17}], "levels_of_metastable_charges_between": [{"transition": "(0/-1)", "above_valence_band_eV": {"HSE06": 0.88, "r2SCAN": 0.56, "r2SCAN_in_the_large_cell": 0.56}, "below_conduction_band_in_HSE06_eV": 0.63}]}}, "states": [{"method": "HSE06", "charge": 2, "stable_for_fermi_levels_eV": [0.0, 0.62], "net_spin_μB": 0, "structure": "One H lies between the sites, with 1 Te at 1.67 Å. One Ga lies on a 4-fold site of Cd, with 4 Te at 2.64 to 2.73 Å and 1 H at 3.34 Å. Those two atoms are 3.34 Å apart. Of the host's other atoms, these have drawn apart: Te–Cd from 2.84 to 4.14 Å.", "energy_eV": {"HSE06": 4458.876}, "of_which_Kumagai_Oba_correction_eV": 0.347, "nearest_atoms": ["H 1.15 -0.35 -1.16", "Ga -1.15 0.35 1.16", "Te 0.28 -1.48 -0.27", "Cd 2.78 0.71 -2.76", "Te -2.61 -1.27 2.63", "Te 0.54 1.83 2.57", "Te -2.56 1.83 -0.53", "Te 0.63 1.95 -3.97", "Te 3.99 1.95 -0.61", "Cd -1.17 -3.11 -2.41", "Cd 2.42 -3.11 1.17"], "next_state_found": {"method": "HSE06", "higher_by_eV": {"HSE06": 0.3}, "net_spin_μB": 0, "structure": "One Ga lies 0.77 Å from a 4-fold site of Cd, with 1 H at 2.36 Å and 3 Te at 2.58 Å. One H lies between the sites, with 1 Te at 1.67 Å. Those two atoms are 2.36 Å apart."}}, {"method": "HSE06", "charge": 1, "stable_for_fermi_levels_eV": null, "net_spin_μB": 1, "structure": "One Ga lies 0.31 Å from a 4-fold site of Cd, with 1 H at 1.67 Å and 3 Te at 2.66 Å. One H lies between the sites, with 1 Ga at 1.67 Å and 1 Te at 2.01 Å. Those two atoms are 1.67 Å apart. Its largest moments, in μB, are 0.45 on Te, 0.17 on H and 0.10 on Ga.", "energy_eV": {"HSE06": 4459.73}, "of_which_Kumagai_Oba_correction_eV": 0.079}, {"method": "HSE06", "charge": 0, "stable_for_fermi_levels_eV": [0.62, 1.51], "net_spin_μB": 0, "structure": "One Ga lies between the sites, with 1 H at 1.58 Å and 3 Te at 2.66 Å. One H lies between the sites, with 1 Ga at 1.58 Å, 3 Cd at 2.85 Å and 6 Te at 3.25 to 3.29 Å. A 4-fold site of Cd is empty, 1.33 Å from the Ga and 2.90 Å from the H. Those two atoms are 1.58 Å apart.", "energy_eV": {"HSE06": 4460.109}, "of_which_Kumagai_Oba_correction_eV": 0, "nearest_atoms": ["Ga 0.05 0.05 0.05", "H -0.86 -0.86 -0.86", "Te 2.29 2.30 2.29", "Te -0.79 2.43 -0.79", "Te -0.80 -0.79 2.43", "Te 2.43 -0.79 -0.80", "Cd 0.83 -2.48 -2.49", "Cd -2.49 -2.48 0.83", "Cd -2.48 0.83 -2.48", "Te -0.83 -4.11 -0.83", "Te -0.83 -0.83 -4.12", "Te -4.11 -0.83 -0.83"], "next_state_found": {"method": "HSE06", "higher_by_eV": {"HSE06": 0.45}, "net_spin_μB": 0, "structure": "One Ga lies 0.30 Å from a 4-fold site of Cd, with 1 H at 1.55 Å and 3 Te at 2.69 Å. One H lies between the sites, with 1 Ga at 1.55 Å and 1 Te at 2.40 Å. Those two atoms are 1.55 Å apart."}}], "search": {"charges_tried": [-2, -1, 0, 1, 2, 3, 4], "r2SCAN_relaxations_in_the_small_cell": 337, "r2SCAN_relaxations_in_the_main_cell": 36, "HSE06_relaxations": 10}, "host_crystal": {"lattice": "relaxed in r²SCAN", "primitive_cell_Å": ["3.2787 -3.2787 0.0000", "-3.2787 0.0000 -3.2787", "3.2787 3.2787 0.0000"], "atoms_Å": ["Cd 0.0000 0.0000 0.0000", "Te 1.6394 -1.6394 -1.6393"], "static_permittivity_in_r2SCAN_xx_yy_zz": [10.7, 10.7, 10.7], "supercells": {"small": {"atoms": 64, "nearest_image_Å": 13.1}, "main": {"atoms": 216, "nearest_image_Å": 19.7, "matrix": [[-3, -6, -3], [-3, 0, 3], [-3, 0, -3]], "k_point": [0.23, -0.23, -0.25]}, "large": {"atoms": 304, "nearest_image_Å": 24.1}}}, "run_times": ["search of many r²SCAN relaxations, four at a time, in the small cell, 11 runs (64 to 65 atoms): 1,964 to 6,036 s each on 16 vCPUs (AMD EPYC).", "r²SCAN relaxation, in the main cell, 37 runs: 7 to 33 s each on one H100.", "HSE06 band edges, in the primitive cell (2 atoms): 16 s on 32 vCPUs (AMD EPYC).", "r²SCAN band edges, in the primitive cell, 2 runs (2 atoms): 8 to 29 s each on 32 vCPUs (AMD EPYC).", "HSE06 relaxation, in the main cell, 11 runs: 29 to 96 s each on one H100.", "r²SCAN relaxation, in the large cell, 3 runs: 12 to 22 s each on one H100."]}